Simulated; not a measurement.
{"formula": "ScCu2In", "space_group": "P6_3/mmc", "property": "optical response and colour of a metal", "method": {"name": "r²SCAN", "program": "dft", "known_error": "In our tests on 21 metals, its reflectance near 633 nm missed the measured one by 4 percentage points in the median, but by 19 to 28 in copper, TiN and AuAl₂, and in an earlier test by 38 in VN."}, "notes": ["The spectrum is that of independent particles, without local fields or spin–orbit coupling. The free electrons' damping isn't calculated, but taken as 0.1 eV. The transitions between bands are smeared by 0.1 eV, and their lifetimes, which would smooth peaks and dips, are left out.", "A reflectance is a flat surface's at normal incidence, and the colour is that of its mirror reflection in daylight. They and ε are means over polarisations. The film is free-standing and has that mean ε, and the sunlight is AM1.5G. The sphere is far smaller than the wavelength, and a value for a range is a mean over photon energy. The dip is the lowest clear local minimum from 390 to 750 nm, and its place is only rough.", "r²SCAN puts the filled d bands of Cu too high, so any transitions from them begin too low, in a true metal by some tenths of an eV.", "The lowest plasmon is taken as the first energy at which ε₁ rises through zero with an ε₂ under 2, or under 5 if that zero is sharp. The strongest peak of energy loss can lie far higher. Over 8 eV ε₁ often grazes zero, so the plasmon can be many eV wide, and another zero could have counted. Its energy hasn't been tested against measurement."], "caution": "The crystal's structure or ground state is in some doubt; see the notes after the results.", "structure": {"cell": {"a": 4.396, "c": 8.016}, "sites": [["Sc", "2c", "1/3", "2/3", 0.25], ["Cu", "4f", "1/3", "2/3", 0.5943], ["In", "2a", 0, 0, 0]], "relaxed_in": "r²SCAN", "starting_structure": "a calculated one from the Open Quantum Materials Database"}, "values": {"unscreened_plasma_energy_of_free_electrons_eV": 4.27, "least_unscreened_plasma_energy_over_polarisations_eV": 3.66, "polarisation_of_plasmon_and_onset": "across c", "lowest_plasmon_eV": 12.76, "interband_onset_eV": null, "reflectance_percent": {"450 nm": 45, "550 nm": 46, "633 nm": 45, "650 nm": 44}, "permittivity_at_633_nm": {"ε1": 4.3, "ε2": 15}, "dip_in_reflectance": {"wavelength_nm": 720, "reflectance_percent": 38}, "interband_ε2": {"0.5 eV": 71, "0.75 eV": 38, "1 eV": 25, "1.25 eV": 19, "1.5 eV": 11, "2 eV": 15, "3 eV": 14, "5 eV": 8.1}, "colour_CIELAB": {"L*": 73, "a*": -1, "b*": 1, "C*": 1}, "sunlight_absorbed_by_an_opaque_piece_percent": 45, "daylight_through_a_10_nm_film_percent": 30, "width_of_hyperbolic_range_eV": 0.0, "absorption_of_a_small_sphere_in_water_um2_per_um3": {"400 to 700 nm": 16, "700 to 1350 nm": 8.8}, "mean_interband_ε2_from_800_to_2500_nm": 30}, "ground_state": {"method": "r²SCAN", "program": "dft", "energy_above_hull_meV_per_atom": 40, "magnetic_order": "none"}, "notes_on_the_results": {"notes": ["The free electrons' plasma energy is 4.27 eV (4.5 across c and 3.7 along c). The plasmon is given for light polarised across c, where the crystal conducts best. That polarisation's ε₁ first rises through zero at 1.64 eV, but with an ε₂ of 8.0 that is too damped to count as a plasmon. The lowest zero that is sharp, or has little loss, is the plasmon at 12.76 eV.", "Up to 8 eV, the mean ε₂ of the transitions between bands has a local peak of 15 at 2.1 eV. For light polarised across c, the ε₂ of the transitions between bands is already over 1 at 0.3 eV, the lowest energy that is looked at, so no onset is given. A clear window, in which it stays under 1 just above the plasmon, is looked for only where the plasmon lies under 5 eV.", "At 633 nm, depending on the polarisation, it reflects 46% across c and 43% along c, a contrast of 3 points.", "Between 0.5 and 5 eV, a small sphere of it in water absorbs with its most prominent peak at 1.60 eV, where its cross-section for each volume is 19 μm² per μm³ and ε is −2.0 + 7.8i for the polarisation that absorbs most. By 5 eV that cross-section has risen further, to 59. The sphere's plasmon needs ε₁ near −3.5 and a small ε₂.", "From 2.97 eV to 3.73 eV, ε₁ is negative for one polarisation and positive for another, and that is the widest of several such stretches. But to count as hyperbolic it has to be larger in size than ε₂ in both, and no such range is 0.05 eV wide. Within that stretch it comes nearest at 3.35 eV, where ε is 4.9 + 13i across c and −4.8 + 12i along c.", "The remaining notes are on the crystal's structure and ground state.", "Another structure of this formula, a measured one (COD 1524629) in space group Fm-3m, lies 32 meV per atom below the crystal."]}, "run_times": {"this_property": ["r²SCAN single point with independent-particle optics (8 atoms, 600 k-points, 115 bands, k·p interpolation between the k-points): 69 s on 4 vCPUs (AMD EPYC)."]}}